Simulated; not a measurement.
{"formula": "LuRhO3", "space_group": "Pnma", "property": "band gap under pressure", "method": {"name": "r²SCAN, from cells of slightly less and more volume with the shape and atoms relaxed, at 0 K", "program": "dft", "known_error": "In our tests of r²SCAN on nine mostly stiff crystals without moments, the gap's dE/d ln V was on average 1.0 eV from the measured one and its dE/dP 7 meV per GPa, though a soft crystal's error per GPa can be many times that."}, "notes": ["The remaining notes are on the crystal's structure and ground state.", "In our tests on compounds of Rh, Ir, Pd, Pt or Au with oxygen or a halogen, the gap in r²SCAN was typically 30 to 50% narrower than HSE06's, which may itself be too wide."], "structure": {"cell": {"a": 5.687, "b": 7.514, "c": 5.176}, "sites": [["Lu", "4c", 0.0846, 0.25, 0.4688], ["Rh", "4a", 0, 0, 0], ["O", "4c", 0.4426, 0.25, 0.6414], ["O", "8d", 0.1883, 0.5655, 0.6754]], "relaxed_in": "r²SCAN", "starting_structure": "a calculated one from the Materials Project"}, "values": {"gap_slope_with_pressure_meV_per_GPa": 5.7, "gap_slope_with_log_volume_eV": -1.17, "least_direct_gap_slope_with_log_volume_eV": -1.17, "hydrostatic_bulk_modulus_GPa": 204}, "ground_state": {"method": "r²SCAN", "program": "dft", "energy_above_hull_meV_per_atom": 0, "band_gap_eV": 1.37, "magnetic_order": "none"}, "notes_on_the_results": {"notes": ["With 2% less and more volume (steps of 0.02 in ln V), and the shape and atoms relaxed, the pressure changes by +4.24 and −3.91 GPa, which is a bulk modulus of 204 GPa. Each 1% of volume changes a by 0.09%, b by 0.46% and c by 0.45%.", "The r²SCAN gap changes by +20 meV when squeezed and by −27 meV when stretched, so dE/d ln V is −1.17 eV and dE/dP is 5.7 meV per GPa.", "The gap stays direct, so the least direct gap has nearly the same slope."]}, "run_times": {"this_property": ["r²SCAN relaxation in a fixed cell, 8 runs (20 atoms, 180 k-points): from 13 s (1 step) to 29 s (5 steps) on 16 vCPUs (AMD EPYC), summing to 2.5 min.", "r²SCAN single point with band energies, 3 runs (20 atoms, 54 k-points, bands at 54 k-points): 11 to 12 s each on 16 vCPUs (AMD EPYC), summing to 34 s.", "Together these used 49 vCPU-minutes."]}}